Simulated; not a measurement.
{"property": "migration barrier of a dopant or an impurity", "host": "CoSi2", "host_structure": "fluorite-type", "guest": "Ti", "defect": "Ti on a site of Co, paired with a vacancy of Co", "definition": "The highest point of the lowest path that was found on which the guest can travel without end in at least one direction, counted from the defect's lowest form (a form is a relaxed local minimum). As for diffusion in equilibrium, the path needn't pass through that form, though a guest that starts there has to get out of it first. Only paths on which the vacancy stays within 5.2 Å of the guest's site count, so the path has any way that the vacancy needs round the guest as well as their exchange. At most one host atom may be on a site of another element, and it has to stay near the guest. It leaves out the energy to form the vacancy.", "method": "Plane-wave PAW DFT in our DFT code, on the host's r²SCAN lattice, with the supercell fixed and all atoms free. Forms were relaxed from many starts and joined by climbing-image elastic bands, in r²SCAN at 420 eV, in 96 sites with 2×2×2 k-points. In all it took 48 relaxations and 71 bands in r²SCAN. r²SCAN's barrier is from single points on the deciding structures, at 520 eV with 5×5×5 k-points. It has no spin polarisation. There is no zero-point, thermal, spin–orbit or added dispersion term.", "known_errors": "r²SCAN missed 10 measured activation energies of solutes in Cu and Al by 0.23 eV on average (at worst 0.56 too low). No other host was checked. The search can miss a lower form or path. A second one, with other random starts and twice the effort, moved 3 of 97 barriers by over 0.1 eV. VASP, on the same structures, came within 0.02 eV of 18 r²SCAN barriers of closed-shell defects in hosts with a gap, on average, and 0.11 at worst.", "migration_barrier_eV": {"r2SCAN": 3.0}, "r2SCAN_barrier_is_for_travel": "in all three dimensions", "highest_hop_in_which_the_guest_moves": {"top_over_the_lowest_form_eV": {"r2SCAN": 2.32}, "top_over_its_own_lower_end_in_r2SCAN_as_relaxed_eV": 1.98}, "directions": {"about": "These are r²SCAN's as relaxed, and those by extent count from form A. Directions and planes are in the conventional cell, and stand for their equivalents, which together may span more dimensions than one path does. All but the lowest had a lighter search, and so are upper bounds.", "r2SCAN_barriers_by_extent_of_travel_eV": {"in all three dimensions": 3.02}}, "path": {"about": "Structures and energies here are r²SCAN's as relaxed, before the final single points, and energies count from form A. A letter stands for all of a form's copies by symmetry, and a hop may be taken either way. Up to five of the lowest forms are listed, with those on the path. Other atoms than those named may lie well off their sites.", "forms": {"A": {"r2SCAN_energy_eV": 0.0, "is": "Ti between the sites, which leaves two sites empty, 3.8 Å apart. Nearest to the guest are 8 Si at 2.46 to 2.64 Å and 5 Co at 2.56 to 2.64 Å."}, "B": {"r2SCAN_energy_eV": 0.37, "is": "Ti between the sites, which leaves two sites empty, 3.8 Å apart. Nearest to the guest are 8 Si at 2.43 to 2.46 Å and at least 4 Co at 2.57 to 2.59 Å."}, "C": {"r2SCAN_energy_eV": 0.56, "is": "Ti 0.5 Å from a site of Si, with a site of Co empty 2.3 Å from its own, and a host atom on another element's site. Nearest to the guest are 2 Co at 2.42 Å, 4 Si at 2.53 to 2.61 Å and 3 Si at 2.82 to 2.99 Å."}, "D": {"r2SCAN_energy_eV": 0.98, "is": "Ti 0.9 Å from a site of Co, with a site of Co empty 3.8 Å from its own. Nearest to the guest are 4 Si at 2.35 to 2.43 Å and 4 Si at 2.71 to 2.86 Å."}, "E": {"r2SCAN_energy_eV": 1.25, "is": "Ti 0.6 Å from a site of Co, with a site of Co empty 3.8 Å from its own. Nearest to the guest are 6 Si at 2.45 to 2.51 Å and 2 Si at 2.73 Å."}, "F": {"r2SCAN_energy_eV": 2.11, "is": "Ti between the sites, which leaves two sites empty, 3.8 Å apart. Nearest to the guest are 8 Si at 2.41 to 2.66 Å and at least 4 Co at 2.56 to 2.70 Å."}}, "hops": [{"hop": 1, "between": ["F", "A"], "largest_moves": "Co by 2.5 Å", "r2SCAN_energies_along_it_eV": [2.11, 2.22, 2.69, 3.02, 2.51, 1.52, 0.38, 0.0], "is_the_highest": true}, {"hop": 2, "between": ["A", "D"], "largest_moves": "Ti by 1.7 Å", "r2SCAN_energies_along_it_eV": [0.0, 0.27, 0.91, 1.37, 1.18, 0.98]}, {"hop": 3, "between": ["E", "D"], "largest_moves": "Ti by 1.0 Å and Si by 0.8 Å", "r2SCAN_energies_along_it_eV": [1.25, 1.24, 1.49, 1.25, 0.98]}, {"hop": 4, "between": ["B", "E"], "largest_moves": "Ti by 2.3 Å", "r2SCAN_energies_along_it_eV": [0.37, 0.66, 1.71, 2.36, 1.82, 1.53, 1.3, 1.25]}], "a_sequence_of_hops_that_repeats": [1, 1, 2, 3, 4, 4, 3, 2], "at_the_highest_saddle": "Nearest to the guest are 8 Si at 2.42 to 2.62 Å and 5 Co at 2.59 to 2.88 Å."}, "r2SCAN_as_relaxed_by_sites_in_the_supercell_eV": {"96": 3.02}, "structures": {"about": "The cells are the host's r²SCAN ones. The atoms are those within 4.5 Å of the guest, in Å from it, as r²SCAN relaxed them. The saddle needn't lie beside the lowest form.", "space_group": "Fm-3m (225)", "conventional_cell_ang": [[5.315, 0.0, 0.0], [0.0, 5.315, 0.0], [0.0, 0.0, 5.315]], "supercell_ang": [[0.0, -10.63, 0.0], [-10.63, 0.0, 0.0], [0.0, 0.0, -10.63]], "lowest_form": ["Ti 0.00 0.00 0.00", "Si 1.45 -1.41 -1.41", "Si -1.42 1.46 -1.38", "Si -1.42 -1.38 1.46", "Si -1.40 1.44 1.44", "Si 1.43 -1.41 1.45", "Si 1.43 1.45 -1.41", "Si 1.43 1.45 1.45", "Co -0.06 0.00 -2.56", "Co -0.06 -2.56 0.00", "Co 2.62 0.02 0.02", "Si -1.55 -1.51 -1.51", "Co 0.00 0.03 2.64", "Co 0.00 2.64 0.03", "Si -3.90 -1.28 -1.28", "Si 1.34 -1.29 -3.97", "Si 1.34 -3.97 -1.29", "Si 1.32 1.34 -3.96", "Si 1.32 -3.96 1.34", "Si -1.31 -1.31 -3.98", "Si -1.31 -3.98 -1.31", "Si 4.00 -1.30 -1.30", "Si -1.32 1.37 -3.98", "Si -1.32 -3.98 1.37", "Si -3.99 -1.28 1.38", "Si -3.99 1.38 -1.28", "Si 3.99 1.36 1.36", "Si 4.01 1.35 -1.31", "Si 4.01 -1.31 1.35", "Si -1.30 4.03 -1.30", "Si -1.30 -1.30 4.03", "Si -4.00 1.36 1.36", "Si 1.34 -1.30 4.03", "Si 1.34 4.03 -1.30", "Si 1.33 1.35 4.02", "Si 1.33 4.02 1.35", "Si -1.32 4.04 1.35", "Si -1.32 1.35 4.04"], "highest_saddle": ["Ti 0.00 0.00 0.00", "Si -1.51 -0.93 1.65", "Si 1.52 -1.27 -1.41", "Si 1.48 -1.25 1.51", "Si -1.37 1.53 -1.38", "Si -1.31 1.54 1.47", "Si 1.46 1.52 -1.37", "Si 1.47 1.53 1.45", "Co 0.03 0.08 -2.59", "Si -1.58 -1.28 -1.65", "Co 2.67 0.11 0.04", "Co 0.02 2.72 0.03", "Co 0.10 0.16 2.73", "Co -1.43 -2.50 0.16", "Si -3.93 -1.16 -1.31", "Si 1.42 -3.88 -1.31", "Si -1.25 -1.20 -4.01", "Si -1.29 -3.90 -1.50", "Si 1.39 -3.90 1.41", "Si 1.41 -1.20 -3.97", "Si -3.93 1.47 -1.28", "Si -4.01 -1.17 1.39", "Si -1.26 1.47 -3.96", "Si 4.05 -1.18 -1.31", "Si -1.24 -1.20 4.06", "Si -3.94 1.43 1.39", "Si 1.39 1.44 -3.94", "Si 4.04 -1.20 1.37", "Si 1.41 -1.20 4.07", "Co -2.60 -2.51 2.63", "Si 4.06 1.45 -1.28"]}, "warnings_in_any_run_including_those_set_aside": {"cutoff_below_recommended": "The cutoff of 420 eV is below the recommended 500 eV.", "neb_electronic_states": "The barrier may be based on energies from two different electronic states.", "neb_end_point": "The last end point is at least 0.344 eV higher than another geometry on the same side of the energy maximum, so the barrier from this end point is underestimated."}, "run_times": ["a stretch of the search, which is many r²SCAN relaxations and elastic bands, in our DFT code, 5 runs (95 atoms): 2,497 to 6,761 s each on 16 vCPUs (AMD EPYC).", "r²SCAN single point, at the higher cutoff and on the finer mesh, in our DFT code, 5 runs (95 atoms): 303 to 373 s each on 16 vCPUs (AMD EPYC)."]}